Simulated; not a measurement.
{"step": "MoO2(C2H5)Br* → MoO2Br* + C2H5*", "face": "Mo(110)", "about": "Part of a network of reactions for the thermal atomic layer deposition of Mo on itself. The slab was cut from the crystal at rev-vdW-DF2's lattice (a = 3.149 Å), and is 6.7 Å thick, with its lowest 50% of atoms held. In rev-vdW-DF2's tests of this slab with Cl, CO and an adatom, a finer k-mesh than the energies' moved an energy of adsorption by up to 0.03 eV (1.5%), a wider cell (where the site was the same) by 0.02 eV (0.8%), and more held layers by 0.02 eV (0.9%), where the percentages are of those energies' mean size. ", "method": "Plane-wave PAW DFT in our DFT code. rev-vdW-DF2 made the structures and vibrations, from starts that learned potentials proposed, and r²SCAN+rVV10, optB88-vdW and RPBE are single points on those structures. optB88-vdW is close kin to rev-vdW-DF2, so their agreement shows little, and RPBE has no dispersion, so it binds large fragments too weakly. A star marks what is adsorbed. Each fragment is alone in its cell on a clean face, where a film that grows is crowded and rough. Energies are electronic, with no zero-point energy unless they say so. The slab is Mo64, with its lowest 32 atoms held, in a cell of 1.12 nm² by 25 Å, with a dipole correction. Its k-mesh is 2×2 shifted for structures and 3×3 for energies, which are extrapolated from a Gaussian smearing of 0.2 eV. Each energy had a search for lower electronic states. rev-vdW-DF2's also tested for a magnet, and the other methods have spin only where it found one. Wavenumbers are with the slab held still, so by the reduced mass the stretch of a bond to one of its atoms is too low, by up to about half where that atom is much the lighter. Reactants and products are each at their lowest found, and apart, from runs that aren't among those timed here. Atoms count as bonded within 1.22 times the sum of their covalent radii plus 0.1 Å, and hollows of different stacking aren't told apart.", "search": "The learned potential PET-MAD began 18 scans and 40 guesses with the bonds half made, and refined the lowest, which it also tried at 24 other places. Another learned potential climbed from 32 copies of the lowest tops. DFT tried 2 of the lowest paths, and a lower one may exist. Moves between sites and conformers are taken to be faster than the step. One calculator jumped between all these structures, which is the likely cause of any warning on its trajectory's energy.", "known_errors": ["Against 15 barriers of small molecules on Ru, Rh, Ir and NiAl, derived from measurements (three are those of functionals that match molecular beams, one of them RPBE), the mean absolute error was 0.41 eV (46% of the mean size) in rev-vdW-DF2, 0.50 (55%) in r²SCAN+rVV10, 0.35 (39%) in optB88-vdW and 0.16 (18%) in RPBE. On average rev-vdW-DF2 put the 7 from the gas 0.56 eV (77%) too low, the 5 splittings on the surface 0.29 eV (31%) too low and the 3 recombinations 0.28 eV (22%) too high. In rev-vdW-DF2, 29 differences between them of over 0.2 eV (0.87 on average) were 58% off, and 86% had the right sign. So rev-vdW-DF2 missed our pass mark (0.2 eV and 25%, with differences under 50% off and 85% right in sign). RPBE met it. Trends between faces are barely tested. No measured case had a halogen, a precursor or a large ligand, or was on Mo or a silicide.", "In all 26 whole reactions that were checked against tabulated enthalpies (of metal halides, carbonyls and RuO₄), all four methods put the way from the gaseous precursor to the film too far uphill, by a mean 1.6 to 1.9 eV a molecule (47% to 57% of the mean size). Their spread doesn't show this error, and how it's shared among the steps is unknown.", "A random 162 steps were searched again on PET-MAD alone, about three times as hard and from another seed. In rev-vdW-DF2 its top was over 0.1 eV lower (about 14% of a typical barrier) in 24, and that much higher in 11. Only 10 of the lower ones were converged saddles that lead to the products, and those were at most 0.5 eV lower.", "As a test of the program alone, VASP made r²SCAN+rVV10 single points on the same structures for 1099 steps of smaller fragments without spin. Its barriers differed from our DFT code's by a mean 0.004 eV (0.6% of their mean size), and by at most 0.03."], "outcome": "The top is a saddle that was converged on DFT's forces, with a negative curvature along its mode. DFT relaxations from its two sides gave the structures before and after it. Those could stop at 0.05 eV/Å, so either may be a shelf and no true minimum.", "top_above_the_reactants_eV": {"rev-vdW-DF2": 0.55, "r²SCAN+rVV10": 0.62, "optB88-vdW": 0.57, "RPBE": 0.71, "range": "0.16 eV, 26% of their mean size (0.07 eV without RPBE)"}, "reaction_energy_eV": {"rev-vdW-DF2": -0.23, "r²SCAN+rVV10": -0.24, "optB88-vdW": -0.22, "RPBE": -0.23, "range": "0.02 eV, 9% of their mean size (0.02 eV without RPBE)", "signs": "agree"}, "rates": {"about": "By transition-state theory, at kT/h over the highest in free energy of the top and the two sides, with no tunnelling, diffusion or count of equivalent paths. Where two fragments meet, a constant is per site, and is to be multiplied by both coverages. The adsorbate's atoms vibrate harmonically on a rigid slab, with imaginary modes and those under 50 cm⁻¹ raised to that, which understates the entropy of what is loosely bound.", "°C": [200, 300, 400], "forward": {"rev-vdW-DF2_zero_point_change_to_the_top_eV": -0.09, "rev-vdW-DF2_prefactor_over_the_top_at_300_°C_per_s": "7.1e+12", "log10_rate_constant_per_s": {"rev-vdW-DF2": [8.0, 8.9, 9.5], "r²SCAN+rVV10": [7.2, 8.2, 9.0], "optB88-vdW": [7.7, 8.7, 9.3], "RPBE": [6.2, 7.4, 8.3], "range": [1.8, 1.5, 1.2], "range_without_RPBE": [0.8, 0.7, 0.5]}}, "backward": {"rev-vdW-DF2_zero_point_change_to_the_top_eV": -0.05, "rev-vdW-DF2_prefactor_over_the_top_at_300_°C_per_s": "9.0e+12", "log10_rate_constant_per_s": {"rev-vdW-DF2": [5.1, 6.5, 7.5], "r²SCAN+rVV10": [4.2, 5.8, 6.9], "optB88-vdW": [4.9, 6.4, 7.4], "RPBE": [3.4, 5.1, 6.3], "range": [1.7, 1.4, 1.2], "range_without_RPBE": [0.9, 0.7, 0.6]}}}, "in_rev-vdW-DF2": {"apart": {"MoO2(C2H5)Br*": "Mo to 4 Mo; Br to 3 Mo; C to 1 Mo; O to 3 Mo (×2)", "MoO2Br*": "Mo to 4 Mo; Br to 1 Mo; O to 3 Mo (×2)", "C2H5*": "C to 3 Mo; H to 1 Mo (×3); C to 1 Mo"}, "along_the_path": {"before": {"eV_against_the_top_on_the_structures_mesh": -0.41, "parting_Mo1–C3_Å": 2.47, "bonded": "Mo to 4 Mo; Br to 3 Mo; C to 2 Mo; H to 1 Mo; O to 2 Mo; O to 3 Mo"}, "top": {"eV_against_the_top_on_the_structures_mesh": 0.0, "parting_Mo1–C3_Å": 3.11, "bonded": "Mo to 4 Mo; Br to 3 Mo; C to 3 Mo; C to 1 Mo; H to 1 Mo; O to 2 Mo; O to 3 Mo"}, "after": {"eV_against_the_top_on_the_structures_mesh": -0.16, "parting_Mo1–C3_Å": 3.48, "bonded": "Mo to 4 Mo; Br to 3 Mo; C to 3 Mo; H to 1 Mo (×3); C to 1 Mo; O to 2 Mo; O to 3 Mo"}}, "at_the_top": {"bonds_to_the_slab_Å": {"Mo1–Mo(s)": [2.4, 2.63, 2.64, 3.19], "Br2–Mo(s)": [2.83, 2.85, 2.85], "C3–Mo(s)": [2.32, 2.53, 2.61], "C6–Mo(s)": [2.62], "H7–Mo(s)": [2.05], "O10–Mo(s)": [2.05, 2.14], "O11–Mo(s)": [2.11, 2.15, 2.18]}, "own_bonds_Å": {"Mo1–Br2": 2.77, "C3–H4": 1.15, "C3–C6": 1.53, "C6–H7": 1.15, "Mo1–O10": 2.0, "Mo1–O11": 2.13}, "bader_charge_e": -2.39, "bader_charges_e": {"Mo1": 0.83, "Br2": -0.54, "C3": -0.4, "C6": -0.04, "O10": -1.07, "O11": -1.1}, "work_function_eV": {"clean": 4.84, "with_it": 4.11}, "d_band_centre_of_the_bonded_atoms_when_clean_eV": -0.21, "largest_move_of_a_slab_atom_Å": 0.16, "wavenumbers_cm-1": "183i 62 74 104 112 137 153 169 210 230 268 279 306 318 345 413 435 439 508 903 927 1015 1096 1128 1232 1305 1379 1530 2341 2405 2640 2946 3016", "structure_Å": "Mo1 0.00 0.00 1.86; Br2 1.13 -2.48 2.35; C3 -2.68 -1.58 1.91; H4 -1.85 -0.98 2.44; H5 -3.57 -0.96 2.21; C6 -2.73 -2.93 2.63; H7 -2.55 -3.89 2.02; H8 -3.70 -3.08 3.13; H9 -1.92 -3.02 3.37; O10 -0.69 1.87 1.70; O11 1.94 0.77 1.42; Mo(s) -1.17 -0.93 -0.02; Mo(s) -2.02 1.78 0.14; Mo(s) 1.72 -0.88 0.06; Mo(s) 0.70 1.79 0.06; Mo(s) -0.13 -3.45 0.00; Mo(s) 2.58 -3.40 0.07; Mo(s) -3.85 -0.84 0.04; Mo(s) -2.91 -3.41 0.06; Mo(s) 3.42 1.68 0.10"}}, "run_times": ["a search for a fragment's poses with the learned potential PET-MAD (75 atoms): 594 s on 16 vCPUs (AMD EPYC).", "a search for a step's saddles with the learned potential PET-MAD (75 atoms): 956 s on 16 vCPUs (AMD EPYC).", "rev-vdW-DF2 search for a saddle and its ends in our DFT code, with the learned potential PET-MAD choosing the steps, 3 runs (75 atoms): 599 to 2,141 s each on 16 vCPUs (AMD EPYC, Intel Xeon).", "rev-vdW-DF2 relaxation of a slab in our DFT code (64 atoms): 29 s on 16 vCPUs (AMD EPYC).", "rev-vdW-DF2 single point on a slab in our DFT code, with a search for lower electronic states, 3 runs (64 to 75 atoms): 20 to 340 s each on 16 vCPUs (AMD EPYC).", "r²SCAN+rVV10 single point on a slab in our DFT code, with a search for lower electronic states, 2 runs (64 to 75 atoms): 166 to 202 s each on 16 vCPUs (AMD EPYC).", "optB88-vdW single point on a slab in our DFT code, with a search for lower electronic states, 2 runs (64 to 75 atoms): 41 to 53 s each on 16 vCPUs (AMD EPYC).", "RPBE single point on a slab in our DFT code, with a search for lower electronic states, 2 runs (64 to 75 atoms): 45 to 133 s each on 16 vCPUs (AMD EPYC, Intel Xeon).", "searches for saddles and their ends with a learned potential, and not DFT (75 atoms): 39 s on one shared H100.", "rev-vdW-DF2 force constants of an adsorbate by finite differences in our DFT code, 2 runs (75 atoms): 537 to 638 s each on 16 vCPUs (AMD EPYC)."]}